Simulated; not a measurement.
{"series": "AlN with 4 X on cation sites, in a cell of 48 formula units, with the dopants confined to every second basal plane, stress-free", "what_changes": "the element X", "about": "These values are gathered from the members' own records, and the series may have further members that aren't given here. A pair of members is compared in the methods that have both. The methods disagree on it if two put it in opposite orders, each by more than any stated margin, and it's otherwise too close to tell if one is within that margin. Signs are counted likewise. A percentage is null where the mean size is within the margin. Agreement between methods doesn't show that they're right.", "quantities": [{"quantity": "the rock salt phase's energy over the wurtzite phase's, in meV per formula unit", "methods_and_checks": ["DFT, from structures that the learned potential PET-MAD proposed. Each semilocal functional has its own relaxations, and any other method is a single point on those of r²SCAN+rVV10. Rock salt's cations are always quasi-random. The nearest checks against measurements follow, for r²SCAN+rVV10. The dopant's share past which rock salt is lower than wurtzite, against where it first appears in films: 33% off on 4 values (mark 25%). This missed our marks. It's 49% against 35 to 40% in AlScN, 37% against 58% in ZnMgO, and 19% against 30% in AlCrN."], "members": [{"member": "B", "r²SCAN+rVV10": 378.7, "r²SCAN": 411.7, "PBEsol": 300.1, "LDA": 293.3, "HSE06": 372.6}, {"member": "Y", "r²SCAN+rVV10": 342.9, "r²SCAN": 384.5, "PBEsol": 242.3, "LDA": 232.9, "HSE06": 334.1}, {"member": "La", "r²SCAN+rVV10": 446.2, "r²SCAN": 481.3, "PBEsol": 343.4, "LDA": 339.5, "HSE06": 439.9}, {"member": "In", "r²SCAN+rVV10": 396.9, "r²SCAN": 439.7, "PBEsol": 309.5, "LDA": 301.0, "HSE06": 395.5}], "agreement": {"margin": 2.0, "all methods": {"on_each_member's_sign": {"agree": 4, "disagree": 0}, "on_each_pair's_order": {"agree": 6, "disagree": 0}}, "r²SCAN against r²SCAN+rVV10": {"on_each_member's_sign": {"agree": 4, "disagree": 0}, "on_each_pair's_order": {"agree": 6, "disagree": 0}, "mean_difference": 38.1, "mean_absolute_difference_as_percent_of_the_mean_size": 9.7, "mean_absolute_difference_in_changes_between_members_as_percent_of_their_mean_size": 10.9}, "PBEsol against r²SCAN+rVV10": {"on_each_member's_sign": {"agree": 4, "disagree": 0}, "on_each_pair's_order": {"agree": 6, "disagree": 0}, "mean_difference": -92.3, "mean_absolute_difference_as_percent_of_the_mean_size": 23.6, "mean_absolute_difference_in_changes_between_members_as_percent_of_their_mean_size": 26.2}, "LDA against r²SCAN+rVV10": {"on_each_member's_sign": {"agree": 4, "disagree": 0}, "on_each_pair's_order": {"agree": 6, "disagree": 0}, "mean_difference": -99.5, "mean_absolute_difference_as_percent_of_the_mean_size": 25.4, "mean_absolute_difference_in_changes_between_members_as_percent_of_their_mean_size": 25.8}, "HSE06 against r²SCAN+rVV10": {"on_each_member's_sign": {"agree": 4, "disagree": 0}, "on_each_pair's_order": {"agree": 6, "disagree": 0}, "mean_difference": -5.65, "mean_absolute_difference_as_percent_of_the_mean_size": 1.4, "mean_absolute_difference_in_changes_between_members_as_percent_of_their_mean_size": 6.8}}}, {"quantity": "the wurtzite phase's gap, in eV", "methods_and_checks": ["DFT, from structures that the learned potential PET-MAD proposed. Each semilocal functional has its own relaxations, and any other method is a single point on those of r²SCAN+rVV10. The gap counts a defect's level. The nearest checks against measurements follow. The HSE06 gap, against AlScN, AlBN, AlYN and ZnMgO films: 12% off on 13 values (mark 10%); the changes are 39% off; 7 of 8 go the right way. This missed our marks."], "members": [{"member": "B", "r²SCAN+rVV10": 4.94, "r²SCAN": 4.95, "PBEsol": 4.17, "LDA": 4.45, "HSE06": 5.7}, {"member": "Y", "r²SCAN+rVV10": 4.17, "r²SCAN": 4.19, "PBEsol": 3.51, "LDA": 3.72, "HSE06": 4.96}, {"member": "La", "r²SCAN+rVV10": 3.2, "r²SCAN": 3.22, "PBEsol": 2.62, "LDA": 2.72, "HSE06": 4.03}, {"member": "In", "r²SCAN+rVV10": 3.94, "r²SCAN": 3.95, "PBEsol": 3.32, "LDA": 3.55, "HSE06": 4.73}], "agreement": {"margin": 0.03, "all methods": {"on_each_member's_sign": {"agree": 4, "disagree": 0}, "on_each_pair's_order": {"agree": 6, "disagree": 0}}, "r²SCAN against r²SCAN+rVV10": {"on_each_member's_sign": {"agree": 4, "disagree": 0}, "on_each_pair's_order": {"agree": 6, "disagree": 0}, "mean_difference": 0.015, "mean_absolute_difference_as_percent_of_the_mean_size": 0.4, "mean_absolute_difference_in_changes_between_members_as_percent_of_their_mean_size": 0.7}, "PBEsol against r²SCAN+rVV10": {"on_each_member's_sign": {"agree": 4, "disagree": 0}, "on_each_pair's_order": {"agree": 6, "disagree": 0}, "mean_difference": -0.658, "mean_absolute_difference_as_percent_of_the_mean_size": 16.2, "mean_absolute_difference_in_changes_between_members_as_percent_of_their_mean_size": 11.2}, "LDA against r²SCAN+rVV10": {"on_each_member's_sign": {"agree": 4, "disagree": 0}, "on_each_pair's_order": {"agree": 6, "disagree": 0}, "mean_difference": -0.453, "mean_absolute_difference_as_percent_of_the_mean_size": 11.1, "mean_absolute_difference_in_changes_between_members_as_percent_of_their_mean_size": 6.1}, "HSE06 against r²SCAN+rVV10": {"on_each_member's_sign": {"agree": 4, "disagree": 0}, "on_each_pair's_order": {"agree": 6, "disagree": 0}, "mean_difference": 0.793, "mean_absolute_difference_as_percent_of_the_mean_size": 19.5, "mean_absolute_difference_in_changes_between_members_as_percent_of_their_mean_size": 3.9}}}, {"quantity": "the barrier to uniform reversal by the layered hexagonal structure, in meV per formula unit", "methods_and_checks": ["DFT, from structures that the learned potential PET-MAD proposed. Each semilocal functional has its own relaxations, and any other method is a single point on those of r²SCAN+rVV10. A barrier is its top over the starting state, so it leaves out the larger climb from any lower structure on the way. Barriers have no measured values. The nearest checks against measurements follow, for r²SCAN+rVV10. The steepest slope of a uniform reversal's energy against its polarisation, in stress-free cells, against alloy films' coercive fields: 4.0 times as large on 9 values (mark 50%). This missed our marks. In clamped AlScN it's 6 times. Films switch by nuclei and moving walls. That slope's relative changes, against those of coercive fields: the changes are 39% off; 12 of 14 go the right way. This met our marks."], "members": [{"member": "B", "r²SCAN+rVV10": 263.9, "r²SCAN": 270.7, "PBEsol": 236.3, "LDA": 238.6, "HSE06": 262.9}, {"member": "Y", "r²SCAN+rVV10": 254.0, "r²SCAN": 263.2, "PBEsol": 210.0, "LDA": 210.7, "HSE06": 247.4}, {"member": "La", "r²SCAN+rVV10": 325.4, "r²SCAN": 333.2, "PBEsol": 272.9, "LDA": 277.3, "HSE06": 318.3}, {"member": "In", "r²SCAN+rVV10": 281.3, "r²SCAN": 291.0, "PBEsol": 247.5, "LDA": 249.0, "HSE06": 280.1}], "agreement": {"margin": 2.0, "all methods": {"on_each_member's_sign": {"agree": 4, "disagree": 0}, "on_each_pair's_order": {"agree": 6, "disagree": 0}}, "r²SCAN against r²SCAN+rVV10": {"on_each_member's_sign": {"agree": 4, "disagree": 0}, "on_each_pair's_order": {"agree": 6, "disagree": 0}, "mean_difference": 8.38, "mean_absolute_difference_as_percent_of_the_mean_size": 3.0, "mean_absolute_difference_in_changes_between_members_as_percent_of_their_mean_size": 4.4}, "PBEsol against r²SCAN+rVV10": {"on_each_member's_sign": {"agree": 4, "disagree": 0}, "on_each_pair's_order": {"agree": 6, "disagree": 0}, "mean_difference": -39.5, "mean_absolute_difference_as_percent_of_the_mean_size": 14.0, "mean_absolute_difference_in_changes_between_members_as_percent_of_their_mean_size": 36.7}, "LDA against r²SCAN+rVV10": {"on_each_member's_sign": {"agree": 4, "disagree": 0}, "on_each_pair's_order": {"agree": 6, "disagree": 0}, "mean_difference": -37.2, "mean_absolute_difference_as_percent_of_the_mean_size": 13.2, "mean_absolute_difference_in_changes_between_members_as_percent_of_their_mean_size": 34.3}, "HSE06 against r²SCAN+rVV10": {"on_each_member's_sign": {"agree": 4, "disagree": 0}, "on_each_pair's_order": {"agree": 6, "disagree": 0}, "mean_difference": -3.97, "mean_absolute_difference_as_percent_of_the_mean_size": 1.4, "mean_absolute_difference_in_changes_between_members_as_percent_of_their_mean_size": 10.2}}}, {"quantity": "the barrier on the lowest free path found, in meV per formula unit", "methods_and_checks": ["DFT, from structures that the learned potential PET-MAD proposed. Each semilocal functional has its own relaxations, and any other method is a single point on those of r²SCAN+rVV10. A barrier is its top over the starting state, so it leaves out the larger climb from any lower structure on the way. On a free path the rows of atoms needn't reverse in step, so its barrier depends on the cell's size. The main method is r²SCAN+rVV10. The other methods have only the saddle that is highest in the main one. Barriers have no measured values. The nearest checks against measurements follow, for r²SCAN+rVV10. The steepest slope of a uniform reversal's energy against its polarisation, in stress-free cells, against alloy films' coercive fields: 4.0 times as large on 9 values (mark 50%). This missed our marks. In clamped AlScN it's 6 times. Films switch by nuclei and moving walls. That slope's relative changes, against those of coercive fields: the changes are 39% off; 12 of 14 go the right way. This met our marks."], "members": [{"member": "B", "r²SCAN+rVV10": 85.0, "r²SCAN": 81.2, "PBEsol": 84.0, "LDA": 87.7, "HSE06": 82.2}, {"member": "Y", "r²SCAN+rVV10": 82.4, "r²SCAN": 78.8, "PBEsol": 80.2, "LDA": 83.7, "HSE06": 78.6}, {"member": "La", "r²SCAN+rVV10": 75.6, "r²SCAN": 70.8, "PBEsol": 75.7, "LDA": 79.1, "HSE06": 71.2}, {"member": "In", "r²SCAN+rVV10": 95.1, "r²SCAN": 91.1, "PBEsol": 92.4, "LDA": 96.3, "HSE06": 91.4}], "agreement": {"margin": 2.0, "all methods": {"on_each_member's_sign": {"agree": 4, "disagree": 0}, "on_each_pair's_order": {"agree": 6, "disagree": 0}}, "r²SCAN against r²SCAN+rVV10": {"on_each_member's_sign": {"agree": 4, "disagree": 0}, "on_each_pair's_order": {"agree": 6, "disagree": 0}, "mean_difference": -4.05, "mean_absolute_difference_as_percent_of_the_mean_size": 4.8, "mean_absolute_difference_in_changes_between_members_as_percent_of_their_mean_size": 6.2}, "PBEsol against r²SCAN+rVV10": {"on_each_member's_sign": {"agree": 4, "disagree": 0}, "on_each_pair's_order": {"agree": 6, "disagree": 0}, "mean_difference": -1.45, "mean_absolute_difference_as_percent_of_the_mean_size": 1.8, "mean_absolute_difference_in_changes_between_members_as_percent_of_their_mean_size": 15.7}, "LDA against r²SCAN+rVV10": {"on_each_member's_sign": {"agree": 4, "disagree": 0}, "on_each_pair's_order": {"agree": 6, "disagree": 0}, "mean_difference": 2.18, "mean_absolute_difference_as_percent_of_the_mean_size": 2.6, "mean_absolute_difference_in_changes_between_members_as_percent_of_their_mean_size": 13.6}, "HSE06 against r²SCAN+rVV10": {"on_each_member's_sign": {"agree": 4, "disagree": 0}, "on_each_pair's_order": {"agree": 6, "disagree": 0}, "mean_difference": -3.67, "mean_absolute_difference_as_percent_of_the_mean_size": 4.3, "mean_absolute_difference_in_changes_between_members_as_percent_of_their_mean_size": 8.0}}}, {"quantity": "the polarisation that reverses by the layered hexagonal structure, in μC/cm²", "methods_and_checks": ["DFT, from structures that the learned potential PET-MAD proposed. Each semilocal functional has its own relaxations, and any other method is a single point on those of r²SCAN+rVV10. The nearest checks against measurements follow, for r²SCAN+rVV10. The polarisation, against the remanent one of AlScN, AlBN, AlYN, AlGdN, GaScN and ZnMgO films: 7% off on 15 values (mark 10%); the changes are 37% off; 6 of 6 go the right way. This met our marks."], "members": [{"member": "B", "r²SCAN+rVV10": 139.2, "r²SCAN": 138.9, "PBEsol": 138.0, "LDA": 140.2}, {"member": "Y", "r²SCAN+rVV10": 127.5, "r²SCAN": 127.3, "PBEsol": 126.3, "LDA": 128.2}, {"member": "La", "r²SCAN+rVV10": 128.7, "r²SCAN": 128.3, "PBEsol": 127.4, "LDA": 129.5}, {"member": "In", "r²SCAN+rVV10": 132.8, "r²SCAN": 132.5, "PBEsol": 132.0, "LDA": 134.2}], "agreement": {"margin": 0.3, "all methods": {"on_each_member's_sign": {"agree": 4, "disagree": 0}, "on_each_pair's_order": {"agree": 6, "disagree": 0}}, "r²SCAN against r²SCAN+rVV10": {"on_each_member's_sign": {"agree": 4, "disagree": 0}, "on_each_pair's_order": {"agree": 6, "disagree": 0}, "mean_difference": -0.3, "mean_absolute_difference_as_percent_of_the_mean_size": 0.2, "mean_absolute_difference_in_changes_between_members_as_percent_of_their_mean_size": 1.5}, "PBEsol against r²SCAN+rVV10": {"on_each_member's_sign": {"agree": 4, "disagree": 0}, "on_each_pair's_order": {"agree": 6, "disagree": 0}, "mean_difference": -1.12, "mean_absolute_difference_as_percent_of_the_mean_size": 0.9, "mean_absolute_difference_in_changes_between_members_as_percent_of_their_mean_size": 3.8}, "LDA against r²SCAN+rVV10": {"on_each_member's_sign": {"agree": 4, "disagree": 0}, "on_each_pair's_order": {"agree": 6, "disagree": 0}, "mean_difference": 0.975, "mean_absolute_difference_as_percent_of_the_mean_size": 0.7, "mean_absolute_difference_in_changes_between_members_as_percent_of_their_mean_size": 5.9}}}]}